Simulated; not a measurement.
{"material": "amorphous SiO₂/largely crystalline HfO₂ with an oxide layer of 50% Tm and 50% Y", "family": "dipole layers between amorphous silica and largely crystalline hafnia", "design": {"dopant": "Y", "codopant": "Tm", "share": 50}, "added_cations_1e14_per_cm2": {"Tm": 3.63, "Y": 3.63}, "method": "Learned potentials made this structure. NEP89 quenched the two films, and PET-MAD relaxed them, and then, with every mass set to 25 u, melted the middle of the stack at 5000 K, held it at 3200 K for 4.5 ps, cooled it to 1400 K in 9 ps and then to 100 K, and relaxed it. r²SCAN in our DFT code at 500 eV (PAW, Γ point, dipole correction) then relaxed it for up to 12 steps, towards 0.12 eV/Å. Atoms tagged 0 stayed where the potentials put them, and those tagged 2 moved as one body. The undoped stacks' and crystalline oxides' values were calculated beforehand in our DFT code, with the same PAW files. A threshold shift is the vacuum step of a blank, which is the same stack with a layer of HfO₂, less this stack's. The learned potential is poor for open 4f shells, so it melted Lu in place of Tm, and only the DFT relaxation tells the two apart. There Tm is trivalent, with its 4f electrons held in the core, so their levels are left out of the gap.", "check_against_measurements": "This method missed its check: for six elements, differences between mean shifts were 0.32 V off, where 0.25 was allowed and predicting no change gives 0.44. That supports a large change's direction, and not its size. The other quantities are unchecked. No measured shift was compared for Tm. Measured with Y alone, in other stacks: −0.14 V for 0.1 nm of its oxide, and −0.22 V for 0.7 nm (Zheng et al., IEEE Transactions on Electron Devices, 2022).", "limits": "There is no silicon channel, gate metal or fixed charge, and the layer was put at the interface by hand. The potentials have no explicit long-range electrostatics. PET-MAD's energies favour large dipoles more than r²SCAN's do, so it probably exaggerates differences between layers. The slab's free faces can set its gap. The melt's height is fixed by an assumed volume for each oxide, which the added thickness mostly repeats.", "note": "This is one small glass. Its step scatters from glass to glass by 0.6 to 1.2 V, depending on the layer, so only the mean of many is a prediction. A state's shares are as our DFT code divides it among the atoms, and another division would give other shares.", "caution": "Some of these results are doubtful; see the notes after them.", "zero_of_the_shifts": "The blank only adds HfO₂ to HfO₂, which should shift nothing, yet its vacuum step lies 0.26 ± 0.05 V from that of the stack with no layer, for an unknown cause. So the zero of these shifts is unsure by about that much, and those from the blank were mostly more negative than the measured ones.", "threshold_shift_of_all_cells_V": {"mean": -0.305, "standard_error": 0.077, "cells": 127, "mean_from_the_stack_with_no_layer": -0.043}, "r2SCAN": {"vacuum_step_hafnia_less_silica_eV": -0.095, "slab_gap_eV": 3.432, "highest_filled_state_shares": {"Si": 0.0, "O": 0.94, "Hf": 0.06, "Tm": 0.0, "Y": 0.0}, "lowest_empty_state_shares": {"Si": 0.01, "O": 0.49, "Hf": 0.42, "Tm": 0.02, "Y": 0.05}, "threshold_shift_V": -1.066, "largest_force_left_eV_per_angstrom": 0.052, "dopants": {"Tm": {"effective_coordination_number": 5.4, "oxygen_bond_angstrom": 2.229, "share_of_its_oxygens_on_Si": 0.43, "share_of_its_oxygens_on_Hf": 0.57}, "Y": {"effective_coordination_number": 4.88, "oxygen_bond_angstrom": 2.24, "share_of_its_oxygens_on_Si": 0.5, "share_of_its_oxygens_on_Hf": 0.65}}, "Si_O_Si_bridges": 40, "oxygens_on_one_Si": 16, "O_O_bonds": 0}, "structure_from_the_learned_potentials": {"cell_angstrom": [10.5, 10.5, 30.0], "elements": "Si Si O O Si O Si O Si Si O O O O O O Si O O Si O O Si O O O O O Si O O O O Si O O Si Si O O Si O Si Si O O Si Si O O O O O O Si O O O O O O O Si O O Si O Si Si O O Si O O O O O O Hf O Hf O O O Hf O O O O O O O Hf O O Hf O O O Hf O Hf Hf Hf Hf O Hf O Hf Hf O Hf O O O O O Hf O O Hf Hf O O Hf Hf O O O O O O O O O Hf Hf O O O Hf O Hf Hf O Tm O Y O O O Tm Y O Tm Y O Tm O O O Y O O", "tags": "01010000111000011101111001001111111001100001110001010110001110011110111022211112211121111122122211112122122121122121211221212111121112221121111211111111111111111111", "positions_angstrom": [[4.026, 0.804, 6.404], [9.008, 4.054, 10.962], [7.85, 9.579, 5.558], [6.734, 7.357, 10.252], [6.425, 9.243, 6.316], [7.815, 1.216, 8.772], [9.622, 6.257, 6.234], [5.628, 2.714, 9.052], [3.818, 8.809, 9.98], [1.991, 5.542, 11.171], [1.194, 6.7, 12.019], [0.784, 2.546, 5.714], [5.471, 4.987, 5.765], [0.204, 5.222, 5.533], [9.85, 6.064, 7.852], [4.433, 7.568, 9.042], [6.997, 2.226, 9.776], [1.774, 1.728, 9.794], [6.724, 6.075, 7.826], [5.808, 6.588, 9.158], [10.029, 4.76, 9.945], [3.451, 5.659, 11.797], [2.297, 2.697, 10.987], [9.876, 7.841, 5.887], [8.093, 5.905, 5.724], [2.469, 9.648, 9.541], [2.8, 4.302, 5.653], [1.184, 4.244, 7.726], [6.581, 8.868, 10.876], [6.654, 1.595, 11.267], [1.724, 5.917, 9.584], [3.612, 3.351, 10.358], [9.389, 4.753, 15.18], [4.669, 3.951, 9.334], [5.402, 5.238, 9.934], [3.598, 0.368, 7.938], [8.024, 10.09, 8.682], [2.168, 7.902, 12.508], [6.431, 8.63, 12.497], [4.524, 2.376, 6.248], [1.084, 0.961, 6.017], [5.212, 10.276, 5.932], [9.383, 9.387, 6.128], [10.478, 8.663, 13.939], [3.334, 8.381, 11.491], [4.868, 1.077, 13.226], [1.238, 4.073, 6.114], [2.177, 0.593, 8.727], [4.113, 4.438, 7.905], [3.286, 2.965, 14.549], [6.049, 7.687, 5.918], [7.262, 2.059, 13.9], [2.629, 0.649, 5.536], [7.906, 9.596, 10.237], [9.894, 3.649, 16.237], [6.734, 9.429, 7.918], [9.28, 9.691, 7.733], [1.032, 0.646, 7.604], [7.803, 3.594, 9.982], [1.467, 4.008, 11.468], [1.171, 9.12, 12.924], [10.432, 10.447, 5.435], [4.257, 4.004, 6.348], [2.536, 1.784, 12.289], [8.479, 4.973, 12.254], [3.312, 1.581, 13.692], [0.648, 7.442, 14.915], [0.467, 5.274, 8.746], [6.1, 2.121, 12.707], [5.205, 9.615, 10.363], [5.482, 3.569, 12.704], [6.55, 6.152, 6.231], [5.568, 9.767, 23.753], [8.034, 8.348, 22.41], [3.019, 9.891, 23.866], [2.179, 9.215, 16.93], [1.768, 10.161, 19.985], [0.357, 1.172, 21.904], [3.253, 3.534, 16.619], [0.042, 9.918, 23.909], [9.87, 1.344, 23.556], [5.115, 3.12, 16.746], [0.313, 8.273, 21.891], [9.677, 4.726, 19.299], [9.637, 4.681, 23.423], [3.103, 5.381, 15.675], [10.283, 2.342, 15.285], [7.649, 7.833, 15.383], [7.29, 0.668, 17.784], [0.406, 4.745, 21.841], [3.13, 6.548, 23.794], [8.058, 4.496, 22.239], [1.192, 5.142, 18.914], [0.634, 3.007, 23.703], [8.503, 6.374, 23.884], [6.79, 9.952, 22.183], [8.036, 6.201, 17.334], [3.599, 8.344, 18.805], [1.179, 6.723, 17.497], [4.439, 9.584, 17.308], [5.598, 1.292, 21.947], [5.354, 7.662, 19.663], [4.273, 8.23, 23.304], [1.963, 3.003, 22.177], [2.698, 1.397, 19.356], [2.786, 8.257, 21.89], [1.675, 9.954, 22.26], [8.586, 1.618, 19.968], [4.325, 1.044, 23.557], [9.898, 2.635, 18.998], [7.188, 6.616, 20.317], [9.695, 8.023, 23.461], [0.443, 6.434, 23.765], [3.067, 4.544, 18.43], [2.864, 4.795, 21.95], [1.289, 2.944, 19.853], [5.851, 1.734, 24.565], [4.69, 4.586, 19.828], [10.301, 0.946, 18.011], [8.721, 2.954, 24.265], [6.999, 6.322, 22.367], [8.643, 10.354, 18.889], [8.109, 0.864, 22.835], [4.046, 2.664, 20.129], [4.393, 4.931, 23.458], [2.44, 7.252, 15.846], [5.667, 5.872, 18.323], [8.695, 3.202, 17.297], [1.421, 6.755, 20.041], [3.55, 3.008, 23.628], [4.131, 6.367, 20.387], [9.917, 8.77, 18.375], [2.763, 0.338, 14.548], [5.622, 6.76, 23.741], [2.803, 1.139, 22.036], [1.757, 6.458, 22.196], [7.71, 5.216, 19.002], [5.458, 8.374, 21.587], [6.082, 4.287, 24.245], [5.523, 4.74, 21.786], [6.26, 6.873, 16.409], [7.071, 9.998, 20.163], [1.539, 8.441, 18.908], [6.911, 2.801, 23.325], [9.258, 8.056, 13.154], [9.068, 3.228, 13.601], [9.603, 2.752, 11.708], [4.757, 9.321, 13.976], [6.06, 8.489, 17.843], [3.094, 7.618, 13.846], [2.478, 1.762, 17.374], [7.647, 6.836, 13.285], [6.632, 1.777, 16.1], [10.137, 9.706, 15.146], [0.996, 0.576, 16.07], [4.247, 5.011, 13.64], [6.543, 3.646, 19.446], [6.078, 1.541, 19.759], [5.346, 0.016, 15.744], [4.422, 7.97, 15.916], [4.457, 0.475, 18.784], [9.537, 7.565, 16.51], [5.978, 6.018, 14.567], [0.693, 3.942, 17.199]]}, "structure_after_r2SCAN": {"cell_angstrom": [10.5, 10.5, 30.0], "elements": "Si Si O O Si O Si O Si Si O O O O O O Si O O Si O O Si O O O O O Si O O O O Si O O Si Si O O Si O Si Si O O Si Si O O O O O O Si O O O O O O O Si O O Si O Si Si O O Si O O O O O O Hf O Hf O O O Hf O O O O O O O Hf O O Hf O O O Hf O Hf Hf Hf Hf O Hf O Hf Hf O Hf O O O O O Hf O O Hf Hf O O Hf Hf O O O O O O O O O Hf Hf O O O Hf O Hf Hf O Tm O Y O O O Tm Y O Tm Y O Tm O O O Y O O", "tags": "01010000111000011101111001001111111001100001110001010110001110011110111022211112211121111122122211112122122121122121211221212111121112221121111211111111111111111111", "positions_angstrom": [[4.026, 0.804, 6.404], [9.043, 3.983, 10.913], [7.85, 9.579, 5.558], [6.756, 7.345, 10.229], [6.425, 9.243, 6.316], [7.815, 1.216, 8.772], [9.622, 6.257, 6.234], [5.628, 2.714, 9.052], [3.867, 8.821, 9.948], [2.031, 5.492, 11.143], [1.25, 6.668, 11.964], [0.784, 2.546, 5.714], [5.471, 4.987, 5.765], [0.204, 5.222, 5.533], [9.85, 6.064, 7.852], [4.462, 7.582, 8.995], [7.01, 2.234, 9.75], [1.748, 1.727, 9.775], [6.724, 6.075, 7.826], [5.814, 6.587, 9.146], [10.06, 4.736, 9.938], [3.496, 5.626, 11.74], [2.308, 2.664, 10.971], [9.876, 7.841, 5.887], [8.093, 5.905, 5.724], [2.5, 9.655, 9.548], [2.8, 4.302, 5.653], [1.184, 4.244, 7.726], [6.626, 8.857, 10.849], [6.74, 1.527, 11.204], [1.751, 5.88, 9.565], [3.587, 3.351, 10.31], [9.751, 4.575, 15.107], [4.676, 3.954, 9.329], [5.408, 5.242, 9.924], [3.598, 0.368, 7.938], [8.024, 10.09, 8.682], [2.272, 7.828, 12.453], [6.524, 8.6, 12.461], [4.524, 2.376, 6.248], [1.084, 0.961, 6.017], [5.212, 10.276, 5.932], [9.383, 9.387, 6.128], [10.61, 8.532, 13.882], [3.43, 8.351, 11.452], [5.005, 1.013, 13.147], [1.238, 4.073, 6.114], [2.177, 0.593, 8.727], [4.113, 4.438, 7.905], [3.409, 2.853, 14.444], [6.049, 7.687, 5.918], [7.407, 2.01, 13.798], [2.629, 0.649, 5.536], [7.955, 9.569, 10.22], [10.224, 3.438, 16.139], [6.734, 9.429, 7.918], [9.28, 9.691, 7.733], [1.032, 0.646, 7.604], [7.801, 3.613, 9.948], [1.493, 3.967, 11.508], [1.304, 9.053, 12.899], [10.432, 10.447, 5.435], [4.257, 4.004, 6.348], [2.63, 1.697, 12.212], [8.604, 4.86, 12.246], [3.446, 1.48, 13.59], [0.822, 7.278, 14.79], [0.467, 5.274, 8.746], [6.221, 2.067, 12.643], [5.258, 9.618, 10.338], [5.58, 3.501, 12.57], [6.55, 6.152, 6.231], [5.995, 9.511, 23.566], [8.461, 8.092, 22.224], [3.446, 9.634, 23.68], [2.426, 9.005, 16.808], [2.121, 9.911, 19.827], [0.774, 0.934, 21.71], [3.447, 3.352, 16.517], [0.468, 9.662, 23.723], [10.297, 1.088, 23.37], [5.318, 2.93, 16.596], [0.73, 8.018, 21.699], [9.981, 4.478, 19.169], [10.064, 4.425, 23.237], [3.317, 5.222, 15.586], [10.546, 2.129, 15.169], [7.886, 7.588, 15.26], [7.577, 0.466, 17.594], [0.832, 4.497, 21.631], [3.557, 6.292, 23.607], [8.485, 4.24, 22.053], [1.479, 4.896, 18.83], [1.06, 2.751, 23.516], [8.93, 6.117, 23.698], [7.217, 9.696, 21.997], [8.268, 5.924, 17.145], [3.888, 8.059, 18.643], [1.407, 6.493, 17.383], [4.682, 9.336, 17.185], [6.025, 1.035, 21.761], [5.69, 7.419, 19.507], [4.7, 7.974, 23.118], [2.39, 2.747, 21.991], [3.036, 1.151, 19.219], [3.213, 8.001, 21.704], [2.102, 9.697, 22.073], [8.86, 1.368, 19.814], [4.752, 0.788, 23.37], [10.217, 2.38, 18.907], [7.549, 6.355, 20.114], [10.122, 7.767, 23.275], [0.87, 6.177, 23.579], [3.36, 4.335, 18.335], [3.29, 4.539, 21.763], [1.627, 2.688, 19.707], [6.278, 1.478, 24.378], [5.009, 4.354, 19.688], [10.597, 0.72, 17.882], [9.148, 2.697, 24.079], [7.426, 6.066, 22.18], [8.926, 10.12, 18.686], [8.536, 0.607, 22.649], [4.387, 2.42, 19.977], [4.82, 4.675, 23.272], [2.628, 7.078, 15.74], [5.941, 5.648, 18.171], [9.037, 3.016, 17.212], [1.797, 6.509, 19.895], [3.976, 2.752, 23.441], [4.506, 6.142, 20.29], [10.201, 8.53, 18.248], [2.94, 0.202, 14.419], [6.048, 6.504, 23.554], [3.23, 0.883, 21.849], [2.183, 6.201, 22.009], [8.022, 4.932, 18.804], [5.877, 8.127, 21.414], [6.508, 4.03, 24.058], [5.948, 4.471, 21.6], [6.476, 6.653, 16.28], [7.401, 9.733, 19.966], [1.824, 8.194, 18.789], [7.337, 2.545, 23.139], [9.399, 7.989, 13.039], [9.31, 3.085, 13.519], [9.643, 2.634, 11.554], [4.836, 9.212, 13.877], [6.336, 8.272, 17.66], [3.227, 7.499, 13.756], [2.774, 1.519, 17.248], [7.772, 6.764, 13.182], [6.809, 1.566, 15.959], [10.293, 9.511, 15.138], [1.237, 0.362, 15.982], [4.364, 4.919, 13.551], [6.832, 3.394, 19.216], [6.408, 1.304, 19.596], [5.528, -0.169, 15.62], [4.632, 7.769, 15.771], [4.772, 0.201, 18.669], [9.779, 7.288, 16.417], [6.136, 5.859, 14.424], [1.054, 3.696, 17.069]]}, "notes_on_the_results": {"known_limit": "Where our DFT code holds a lanthanide's 4f shell in the core, it uses pslibrary's PAW files with an added f projector. That projector was set by agreement with VASP, so a repeat in VASP isn't wholly independent. "}, "run_times": ["melt and quench of 2 cells with the learned potential PET-MAD, 64 runs (164 atoms): 2,358 to 5,002 s each on 4 vCPUs (AMD EPYC, Intel Xeon).", "r²SCAN relaxation in our DFT code, 128 runs (164 atoms): 153 to 1,364 s each on 16 vCPUs (AMD EPYC, Intel Xeon).", "HSE06 single point in our DFT code, 4 runs (164 atoms): 832 to 1,126 s each on 16 vCPUs (AMD EPYC, Intel Xeon)."]}